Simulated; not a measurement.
{"formula": "CuGaCOCl4", "space_group": "P-1", "property": "spin–orbit splittings at the band edges", "method": {"name": "r²SCAN with spin–orbit coupling", "program": "dft", "known_error": "In our tests on 11 semiconductors with no atom heavier than tellurium, r²SCAN's split-off energies were typically 5% under the measured ones (in Carrier and Wei, arXiv:cond-mat/0403409), while its gaps are usually too narrow, and its spin splittings have had only one test against measurement (Sakano et al., arXiv:1205.3005)."}, "notes": ["The bands, and so the gap, were made self-consistent with spin–orbit coupling, with no atom moved.", "The crystal has an inversion, which with time reversal keeps every level twofold, so no band's spins are split.", "Coordinates of k are in the reciprocal axes of the conventional cell.", "The remaining notes are on the crystal's structure and ground state.", "r²SCAN binds monovalent Cu in halides too weakly against divalent Cu and the metal, by 0.3 to 0.5 eV for each Cu atom in our tests against measurement. So it makes the real CuCl, CuBr and CuI unstable, and halides with less Cu too stable.", "r²SCAN+rVV10 puts Cu's and Ag's filled d levels too high, so such a compound's gap is typically 1 to 2 eV too narrow, and can close."], "caution": "The crystal's structure or ground state is in some doubt; see the notes after the results.", "structure": {"cell": {"a": 6.909, "b": 6.66, "c": 8.466, "alpha": 69.74, "beta": 84.82, "gamma": 86.34}, "sites": [["Cu", "2i", 0.2426, 0.0258, 0.2264], ["Ga", "2i", 0.2497, 0.2183, 0.761], ["C", "2i", 0.2639, 0.2937, 0.2271], ["O", "2i", 0.2852, 0.4559, 0.237], ["Cl", "2i", 0.017, 0.1828, 0.6112], ["Cl", "2i", 0.2118, 0.5053, 0.8215], ["Cl", "2i", 0.2561, 0.9245, 0.9883], ["Cl", "2i", 0.4794, 0.7903, 0.3949]], "relaxed_in": "r²SCAN+rVV10", "starting_structure": "a calculated one from the Materials Cloud three-dimensional crystals database, as copied in the data set Massive Atomic Diversity"}, "values": {"r²SCAN_gap_without_the_coupling_eV": 3.76, "r²SCAN_gap_with_the_coupling_eV": 3.75, "valence_top_at": "near k = (−0.33, 0.12, 0.08)", "conduction_bottom_at": "near k = (−0.02, 0.08, 0.15)", "valence_spin_splitting_meV": 0, "valence_spin_splitting_coefficient_α_eV_Å": 0, "conduction_spin_splitting_meV": 0, "conduction_spin_splitting_coefficient_α_eV_Å": 0}, "ground_state": {"method": "r²SCAN+rVV10", "program": "dft", "energy_above_hull_meV_per_atom": 75, "magnetic_order": "none"}, "notes_on_the_results": {"notes": ["Without the coupling, neither edge is a threefold level that lies clear of the other bands, so no split-off energy is given.", "The remaining notes are on the crystal's structure and ground state.", "The crystal's relaxation moved far from the starting structure."]}, "run_times": {"this_property": ["r²SCAN single point (16 atoms, 32 k-points): 17 s on 4 vCPUs (AMD EPYC).", "r²SCAN single point (16 atoms, 120 k-points): 14 s on 16 vCPUs (AMD EPYC).", "r²SCAN single point with band energies, 2 runs (16 atoms, 32 k-points): 11 s (bands at 45 k-points) and 19 s (bands at 105 k-points) on 16 vCPUs (AMD EPYC).", "r²SCAN+SOC single point with band energies (16 atoms, 32 k-points, with a search for the band edges over many further k-points): 22 s on 16 vCPUs (AMD EPYC).", "Together these used 19 vCPU-minutes."]}}